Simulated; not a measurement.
{"formula": "MoN", "space_group": "P6_3mc", "property": "shifts of the vibrations at Γ with pressure", "method": {"name": "harmonic modes at Γ, from force constants by perturbation theory in r²SCAN, in cells with 2% less and more volume, with the shape and atoms relaxed", "program": "The DFT code, with our own scripts for the modes and their slopes", "known_error": "In our only test on a metal, Sb, the slope was nearly twice the measured one, while in 14 insulators without moments, half of 62 measured slopes, all under 10 cm⁻¹ per GPa, were met within 0.4."}, "notes": ["A Grüneisen parameter is −d ln ν/d ln V, and a slope is that times the frequency over the bulk modulus, both at zero pressure and 0 K.", "A line whose frequency is imaginary or zero is given no shift.", "In our tests, two codes' Grüneisen parameters differed by up to 0.15 for lines above 170 cm⁻¹, and mostly by up to 0.4 for those from 90 to 150, and none under 90 was compared. For a line near 90 cm⁻¹ that pressure softens fast, they were −5.9 and −4.4.", "A negative frequency is an imaginary one.", "The k-points can move a metal's low modes far: in our tests a denser mesh raised one by half in one metal, and made a large imaginary one real in another."], "caution": "Some of these results are doubtful; see the notes after them.", "values": {"highest_mode_slope_cm-1_per_GPa": null, "highest_mode_gruneisen_parameter": null, "least_gruneisen_parameter_of_modes_from_50_cm-1": null, "modes": [{"frequency_cm-1": -105, "symmetry": "E2", "allowed_in": "Raman", "gruneisen_parameter": null, "slope_cm-1_per_GPa": null, "kinetic_energy_and_motion": "Mo 95%"}, {"frequency_cm-1": -100, "symmetry": "B2", "allowed_in": "neither Raman nor infrared", "gruneisen_parameter": null, "slope_cm-1_per_GPa": null, "kinetic_energy_and_motion": "Mo 89%"}, {"frequency_cm-1": -33, "symmetry": "E1", "allowed_in": "Raman and infrared", "gruneisen_parameter": null, "slope_cm-1_per_GPa": null, "kinetic_energy_and_motion": "Mo 95%"}, {"frequency_cm-1": 82, "symmetry": "A2", "allowed_in": "neither Raman nor infrared", "gruneisen_parameter": null, "slope_cm-1_per_GPa": null, "kinetic_energy_and_motion": "Mo 100%"}, {"frequency_cm-1": 167, "symmetry": "A1", "allowed_in": "Raman and infrared", "gruneisen_parameter": null, "slope_cm-1_per_GPa": null, "kinetic_energy_and_motion": "Mo 99%"}, {"frequency_cm-1": 169, "symmetry": "E2", "allowed_in": "Raman", "gruneisen_parameter": null, "slope_cm-1_per_GPa": null, "kinetic_energy_and_motion": "Mo 100%"}, {"frequency_cm-1": 183, "symmetry": "E2", "allowed_in": "Raman", "gruneisen_parameter": null, "slope_cm-1_per_GPa": null, "kinetic_energy_and_motion": "Mo 98%"}, {"frequency_cm-1": 201, "symmetry": "E1", "allowed_in": "Raman and infrared", "gruneisen_parameter": null, "slope_cm-1_per_GPa": null, "kinetic_energy_and_motion": "Mo 99%"}, {"frequency_cm-1": 208, "symmetry": "E2", "allowed_in": "Raman", "gruneisen_parameter": null, "slope_cm-1_per_GPa": null, "kinetic_energy_and_motion": "Mo 99%"}, {"frequency_cm-1": 245, "symmetry": "A1", "allowed_in": "Raman and infrared", "gruneisen_parameter": null, "slope_cm-1_per_GPa": null, "kinetic_energy_and_motion": "Mo 99%"}, {"frequency_cm-1": 262, "symmetry": "B1", "allowed_in": "neither Raman nor infrared", "gruneisen_parameter": null, "slope_cm-1_per_GPa": null, "kinetic_energy_and_motion": "Mo 94%"}, {"frequency_cm-1": 283, "symmetry": "E1", "allowed_in": "Raman and infrared", "gruneisen_parameter": null, "slope_cm-1_per_GPa": null, "kinetic_energy_and_motion": "Mo 96%"}, {"frequency_cm-1": 303, "symmetry": "B1", "allowed_in": "neither Raman nor infrared", "gruneisen_parameter": null, "slope_cm-1_per_GPa": null, "kinetic_energy_and_motion": "Mo 99%"}, {"frequency_cm-1": 339, "symmetry": "B1", "allowed_in": "neither Raman nor infrared", "gruneisen_parameter": null, "slope_cm-1_per_GPa": null, "kinetic_energy_and_motion": "Mo 99%"}, {"frequency_cm-1": 431, "symmetry": "E2", "allowed_in": "Raman", "gruneisen_parameter": null, "slope_cm-1_per_GPa": null, "kinetic_energy_and_motion": "N 95%; stretches Mo–N"}, {"frequency_cm-1": 442, "symmetry": "E1", "allowed_in": "Raman and infrared", "gruneisen_parameter": null, "slope_cm-1_per_GPa": null, "kinetic_energy_and_motion": "N 92%; stretches Mo–N"}, {"frequency_cm-1": 450, "symmetry": "A1", "allowed_in": "Raman and infrared", "gruneisen_parameter": null, "slope_cm-1_per_GPa": null, "kinetic_energy_and_motion": "N 90%; stretches Mo–N"}, {"frequency_cm-1": 460, "symmetry": "B2", "allowed_in": "neither Raman nor infrared", "gruneisen_parameter": null, "slope_cm-1_per_GPa": null, "kinetic_energy_and_motion": "N 89%; stretches Mo–N"}, {"frequency_cm-1": 481, "symmetry": "E1", "allowed_in": "Raman and infrared", "gruneisen_parameter": null, "slope_cm-1_per_GPa": null, "kinetic_energy_and_motion": "N 90%; stretches Mo–N"}, {"frequency_cm-1": 502, "symmetry": "A1", "allowed_in": "Raman and infrared", "gruneisen_parameter": null, "slope_cm-1_per_GPa": null, "kinetic_energy_and_motion": "N 95%; stretches Mo–N"}, {"frequency_cm-1": 512, "symmetry": "A2", "allowed_in": "neither Raman nor infrared", "gruneisen_parameter": null, "slope_cm-1_per_GPa": null, "kinetic_energy_and_motion": "N 100%; stretches Mo–N"}, {"frequency_cm-1": 512, "symmetry": "B1", "allowed_in": "neither Raman nor infrared", "gruneisen_parameter": null, "slope_cm-1_per_GPa": null, "kinetic_energy_and_motion": "N 97%; stretches Mo–N"}, {"frequency_cm-1": 524, "symmetry": "E2", "allowed_in": "Raman", "gruneisen_parameter": null, "slope_cm-1_per_GPa": null, "kinetic_energy_and_motion": "N 99%; stretches Mo–N"}, {"frequency_cm-1": 531, "symmetry": "E2", "allowed_in": "Raman", "gruneisen_parameter": null, "slope_cm-1_per_GPa": null, "kinetic_energy_and_motion": "N 98%; stretches Mo–N"}, {"frequency_cm-1": 571, "symmetry": "E1", "allowed_in": "Raman and infrared", "gruneisen_parameter": null, "slope_cm-1_per_GPa": null, "kinetic_energy_and_motion": "N 97%; stretches Mo–N"}, {"frequency_cm-1": 587, "symmetry": "E2", "allowed_in": "Raman", "gruneisen_parameter": null, "slope_cm-1_per_GPa": null, "kinetic_energy_and_motion": "N 100%; stretches Mo–N"}, {"frequency_cm-1": 590, "symmetry": "A1", "allowed_in": "Raman and infrared", "gruneisen_parameter": null, "slope_cm-1_per_GPa": null, "kinetic_energy_and_motion": "N 100%; stretches Mo–N"}, {"frequency_cm-1": 595, "symmetry": "B1", "allowed_in": "neither Raman nor infrared", "gruneisen_parameter": null, "slope_cm-1_per_GPa": null, "kinetic_energy_and_motion": "N 98%; stretches Mo–N"}, {"frequency_cm-1": 622, "symmetry": "E1", "allowed_in": "Raman and infrared", "gruneisen_parameter": null, "slope_cm-1_per_GPa": null, "kinetic_energy_and_motion": "N 98%; stretches Mo–N"}, {"frequency_cm-1": 647, "symmetry": "B1", "allowed_in": "neither Raman nor infrared", "gruneisen_parameter": null, "slope_cm-1_per_GPa": null, "kinetic_energy_and_motion": "N 97%; stretches Mo–N"}], "bulk_modulus_GPa": 344, "percent_change_of_axes_for_1_percent_of_volume": {"a": 0.4, "c": 0.21}}, "measured": ["Measured: bulk modulus 345 GPa (powder, synchrotron X-ray diffraction in a diamond anvil cell).", "Measured: bulk modulus 335 GPa (hexagonal delta, powder, synchrotron XRD in diamond-anvil cell)."], "structure": {"cell": {"a": 5.737, "c": 5.638}, "sites": [["Mo", "2a", 0, 0, 0], ["Mo", "6c", 0.4858, 0.5142, 0.0066], ["N", "2b", "1/3", "2/3", 0.7313], ["N", "6c", 0.1665, 0.8335, 0.263]], "relaxed_in": "r²SCAN", "starting_structure": "a measured one from the Crystallography Open Database"}, "ground_state": {"method": "r²SCAN", "program": "dft", "energy_above_hull_meV_per_atom": 33, "magnetic_order": "none"}, "notes_on_the_results": {"notes": ["In frozen waves, with the same functional and other k-points, the mode nearest to the one at 33i cm⁻¹ lies at 21, so that frequency is doubtful.", "If it's really a metal, free electrons largely hide the infrared lines.", "An imaginary frequency means that in r²SCAN the crystal would distort along that vibration. Moving the atoms along the vibration at 105i cm⁻¹ would lower the space group to Cmc2_1, or further, depending on how its components are combined.", "No shift counts as a value, since the structure is unstable as calculated.", "Its harmonic spectrum, by frozen waves, has a mode of 106i cm⁻¹ at Γ, so the crystal may distort at 0 K, and all of this is for the undistorted structure."]}, "run_times": {"this_property": ["r²SCAN relaxation in a fixed cell, 5 runs (16 atoms, 9×9×9 k-mesh): from 12 s (1 step) to 32 s (6 steps) on 16 vCPUs (AMD EPYC), summing to 1.7 min.", "r²SCAN DFPT Γ-point phonons with their ground state, 3 runs (16 atoms, 9×9×9 k-mesh): 31 to 33 min each on 16 vCPUs (AMD EPYC), summing to 96 min.", "Together these used 26 vCPU-hours."]}}